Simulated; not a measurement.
{"formula": "BaNi3Ga2", "space_group": "P6/mmm", "property": "relaxed structure and formation energy", "method": {"name": "r²SCAN", "program": "dft", "known_error": "On alloys and other crystals with few anions or none in our tests, it missed measured formation enthalpies by 0.05 eV per atom and volumes by 1.5% on average. Its competing phases and elements may have used any of our builds. Put on one zero, their energies agreed within 0.13 meV per atom in nine of ten, but about one magnetic run in fifty ended in another state."}, "notes": ["A learned potential took the relaxation's first steps, and DFT finished it. No distortion of lower symmetry was looked for, except any that an order of spins or orbitals brings, so the crystal may be unstable against one.", "The hull is built from a list of measured and predicted phases of these elements, in the same method. Most of those were relaxed by a learned potential and then loosely by DFT, which in a few left the potential's cell as it was.", "In our tests the cohesive energies of 22 transition metals missed by 0.4 eV per atom on average, and a compound carries its elements' errors in proportion.", "The states at the Fermi level are averaged over about 0.1 eV.", "The formation energy is relative to bcc Ba, ferromagnetic fcc Ni and α-Ga.", "Our list of phases has no other structure of this formula, so none was compared."], "structure": {"cell": {"a": 5.546, "c": 3.724}, "sites": [["Ba", "1a", 0, 0, 0], ["Ni", "3g", 0.5, 0, 0.5], ["Ga", "2c", "1/3", "2/3", 0]], "relaxed_in": "r²SCAN", "before_relaxation": {"source": "a calculated one from the Alexandria database", "space_group": "P6/mmm", "cell": {"a": 5.571, "c": 3.808}, "sites": [["Ba", "1a", 0, 0, 0], ["Ni", "3g", 0.5, 0, 0.5], ["Ga", "2c", "1/3", "2/3", 0]]}}, "values": {"formation_energy_eV_per_atom": -0.29, "energy_above_hull_meV_per_atom": 72, "cohesive_energy_eV_per_atom": 3.9, "band_gap_eV": 0.0, "states_at_fermi_level_per_eV_per_atom": 0.34, "unenhanced_sommerfeld_coefficient_mJ_per_K2_per_mol_of_atoms": 0.81, "density_g_per_cm3": 7.58, "volume_Å3_per_atom": 16.53, "magnetic_order": "none", "dimensions_of_bonding": 3, "is_polar": false, "nearest_neighbours_Å": {"Ni–Ga": 2.46, "Ba–Ga": 3.2}, "neighbours": {"Ba": "6 Ga at 3.20 Å, 12 Ni at 3.34 Å and 2 Ba at 3.72 Å", "Ni": "4 Ga at 2.46 Å, 4 Ni at 2.77 Å and 4 Ba at 3.34 Å", "Ga": "6 Ni at 2.46 Å, 3 Ba at 3.20 Å and 3 Ga at 3.20 Å"}, "lowest_mixture_of_other_formulas": [{"formula": "BaNi2Ga", "space_group": "R-3m", "share_of_atoms": 0.444, "formation_energy_eV_per_atom": -0.313, "structure_is_from": "OQMD"}, {"formula": "BaNi2Ga3", "space_group": "Cmcm", "share_of_atoms": 0.333, "formation_energy_eV_per_atom": -0.483, "structure_is_by_analogy": true}, {"formula": "Ni3Ga", "space_group": "Pm-3m", "share_of_atoms": 0.222, "formation_energy_eV_per_atom": -0.278, "structure_is_from": "the Materials Project"}], "energy_above_that_mixture_meV_per_atom": 72}, "notes_on_the_results": {"notes": ["No lower state came from starting with parallel or opposed spins."]}, "run_times": {"relaxation_and_ground_state": ["The learned potential PET-OMat, first guess at the structure, which DFT may not use (6 atoms): 9 s on 4 vCPUs (AMD EPYC).", "r²SCAN single point, 9 runs: from 5 s (6 atoms, 480 k-points, light settings) to 26 s (12 atoms, 245 k-points, spin-polarised, light settings) on 4 vCPUs (Intel Xeon), summing to 1.9 min.", "r²SCAN single point, 3 runs (12 atoms, spin-polarised, light settings): from 11 s to 21 s (both of those: 240 k-points) on 16 vCPUs (Intel Xeon), summing to 50 s.", "r²SCAN relaxation (6 atoms, 490 k-points, 6 steps): 12 s on 4 vCPUs (Intel Xeon).", "r²SCAN single point with band energies (6 atoms, 539 k-points, bands at 190 k-points): 8 s on 4 vCPUs (Intel Xeon).", "Together these used 23 vCPU-minutes."]}}